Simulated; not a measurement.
{"formula": "Cu2CdSnS4", "space_group": "I-42m", "property": "piezoelectric response", "method": {"name": "r²SCAN, from the Berry phases and stresses of strained cells, the Born charges and the vibrations at Γ, at 0 K", "program": "dft", "known_error": "In our tests of r²SCAN on three crystals like wurtzite, d₃₃ was 2 to 20% from the measured one, and a soft crystal's coefficients, or those whose electrons' and atoms' parts largely cancel, can be much further off."}, "notes": ["The coefficients are the independent ones of one domain, in Voigt's notation, with x along a and y in the plane of a and b. e is for a held strain, and d for a free crystal.", "The values leave out spin–orbit coupling.", "The remaining notes are on the crystal's structure and ground state.", "The ground state's two gaps alone don't show whether spin–orbit coupling has inverted the bands.", "r²SCAN puts Cu's and Ag's filled d levels too high, so such a compound's gap is typically 0.6 to 1.1 eV too narrow, and can close."], "caution": "Some of these results are doubtful; see the notes after them.", "values": {"largest_longitudinal_e_C_per_m2": null, "largest_longitudinal_d_pC_per_N": null, "largest_shear_d_pC_per_N": null, "size_of_hydrostatic_d_pC_per_N": null, "largest_longitudinal_g_mV_m_per_N": null, "largest_thickness_coupling_k2_percent": null, "largest_shear_thickness_coupling_k2_percent": null, "largest_clamped_film_e31f_C_per_m2": null, "largest_harvesting_figure_GPa": null, "e_C_per_m2": null, "d_pC_per_N": null}, "structure": {"cell": {"a": 5.583, "c": 10.879}, "sites": [["Cu", "4d", 0, 0.5, 0.25], ["Cd", "2a", 0, 0, 0], ["Sn", "2b", 0, 0, 0.5], ["S", "8i", 0.2415, 0.2415, 0.3603]], "relaxed_in": "r²SCAN", "starting_structure": "a calculated one from the Materials Project"}, "ground_state": {"method": "r²SCAN", "program": "dft", "energy_above_hull_meV_per_atom": 6, "magnetic_order": "none"}, "notes_on_the_results": {"notes": ["The numbers that follow are only as calculated, and are too unsure to count as results. In r²SCAN the least direct gap is only 0.29 eV, which is too small for us to rely on the response to a field.", "Piezoelectric stress coefficients, with x along a and y in the plane of a and b: e₁₄ = −0.32 and e₃₆ = −0.18 C/m². Strain coefficients, for a free crystal, as calculated but too unsure to count: d₁₄ = −9.4 and d₃₆ = −4.4 pC/N.", "Elastic constants, with the atoms free and no field: C₁₁ = 93.2, C₁₂ = 64.1, C₁₃ = 61.2, C₃₃ = 90.8, C₄₄ = 34.4 and C₆₆ = 40.0 GPa.", "The longitudinal e is largest in size along (x, y, z) = (0.58, 0.58, 0.58), at −0.32 C/m². Of that, +0.69 comes from the electrons with the atoms held, and −1.01 from the atoms' shifts.", "A plate's most nearly longitudinal thickness vibration has a coupling k² of up to 0.7%, with the plate's normal along (x, y, z) = (0.57, 0.57, 0.58). Along it, the static permittivity with the cell held is 12.9, and the stiffness against stretching is 120 GPa. A shear thickness vibration's k² is up to 2.6%, with the normal along the lattice's [110].", "In a film that its substrate holds in the plane, the transverse coefficient e₃₁,f, which is the charge on its faces for a stretch in the plane, is up to 0.33 C/m² in size, with the film's normal along (x, y, z) = (0.56, 0.56, 0.61). The harvesting figure e₃₁,f²/ε is up to 0.9 GPa, with the normal along (x, y, z) = (0.56, 0.56, 0.60), where the film's relative permittivity is 13.0.", "In size, the largest longitudinal d is 4.5 pC/N, along (x, y, z) = (0.58, 0.58, 0.58). The largest voltage coefficient g of a plate with electrodes on its faces, which is d over the free crystal's permittivity, both along its normal, is 38.3 mV m/N, along (x, y, z) = (0.58, 0.58, 0.57). The largest shear coefficient of any cut is 9.4 pC/N in size, with the field along a, and the shear in the plane normal to the field. The crystal isn't polar, so an equal pressure on all sides gives no polarisation."]}, "run_times": {"this_property": ["r²SCAN DFPT Γ-point phonons, permittivity and Born charges with their ground state (8 atoms, 245 k-points): 18 min on 16 vCPUs (AMD EPYC).", "r²SCAN DFPT permittivity and Born charges with their ground state (8 atoms, 972 k-points, 8,064-point k-mesh for the field's response in a reduced basis): 14 min on 32 vCPUs (AMD EPYC).", "r²SCAN single point with Berry-phase polarisation, 3 runs (8 atoms, 8×8×8 k-mesh): 46 to 66 s each on 4 vCPUs (AMD EPYC), summing to 2.9 min.", "r²SCAN single point with Berry-phase polarisation, 2 runs (8 atoms, 8×8×8 k-mesh): 17 to 63 s each on 16 vCPUs (AMD EPYC).", "Together these used 12 vCPU-hours."]}}